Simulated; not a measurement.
{"formula": "Sc2Ni3Ru", "space_group": "P6_3/mmc", "property": "plasma frequency and Fermi velocity", "method": {"name": "r²SCAN", "program": "The DFT code and BoltzTraP2 26.3.1", "known_error": "In our tests on 28 metals, its plasma frequencies missed the measured ones by 13% in the median and were mostly too high, most of all in the magnets Fe and FeSn, at 1.7 and 2.6 times the measured."}, "notes": ["BoltzTraP2 interpolated the bands from 1680 irreducible k-points. The sums over the Fermi surface are at 300 K, without spin–orbit coupling. The plasma frequency is Drude's, unscreened. All electrons are taken to have one mean free path λ, which isn't calculated. Correlations that make electrons heavier are left out.", "These are the figures of the magnetic order that is given, and can change much with that order."], "caution": "The crystal's structure or ground state is in some doubt; see the notes after the results.", "values": {"plasma_frequency_eV": 3.19, "rms_fermi_velocity_1e5_m_per_s": 2.26, "resistivity_times_mean_free_path_1e-16_ohm_m2": 12.4, "lowest_plasma_frequency_eV": 2.83, "highest_plasma_frequency_eV": 3.35, "resistivity_times_mean_free_path_along_best_axis_1e-16_ohm_m2": 11.2, "resistivity_times_mean_free_path_along_worst_axis_1e-16_ohm_m2": 15.9, "spin_polarisation_of_current_percent": 19}, "structure": {"cell": {"a": 4.837, "c": 8.34}, "sites": [["Sc", "4f", "1/3", "2/3", 0.0674], ["Ni", "6h", 0.8312, 0.6624, 0.25], ["Ru", "2a", 0, 0, 0]], "relaxed_in": "r²SCAN", "starting_structure": "a calculated one from the Alexandria database"}, "ground_state": {"method": "r²SCAN", "program": "dft", "energy_above_hull_meV_per_atom": 5, "magnetic_order": "ferromagnetic", "kind_of_order_is_decided_in_this_method": false}, "notes_on_the_results": {"notes": ["The plasma frequency is 3.35 eV in the ab plane and 2.83 along c, with a root mean square of 3.19.", "The resistivity times λ is 11.2 × 10⁻¹⁶ Ω m² in the ab plane and 15.9 along c, with a harmonic mean of 12.4.", "The mean plasma frequency is 2.46 eV for the majority spin and 2.03 eV for the minority spin, which add in squares. In these sums the two spins have 0.43 and 0.64 states per eV and atom, with root-mean-square velocities of 2.74 and 1.86 × 10⁵ m/s. With one relaxation time, the current's spin polarisation is 19%, in favour of the majority spin.", "The remaining notes are on the crystal's structure and ground state.", "The magnetic order is undecided, since the lowest states are too close to rank with confidence. DFT often gives a metal weak moments that the real one lacks, so this one's may not be real."]}, "run_times": {"this_property": ["r²SCAN single point with band energies, 13 runs (12 atoms, 600 k-points, spin-polarised): from 20 s (bands at 56 k-points) to 50 s (bands at 320 k-points) on 16 vCPUs (AMD EPYC), summing to 8.0 min.", "BoltzTraP2, band interpolation and Boltzmann transport, 5 runs (12 atoms, 26 bands): from 8 s (56 irreducible k-points) to 41 s (1,680 irreducible k-points) on 4 vCPUs (AMD EPYC), summing to 78 s.", "Together these used 2.2 vCPU-hours."]}}